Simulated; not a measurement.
{"series": "adsorption of a growth species, as the crystal changes (reaction: GaCH₃(g) → GaCH₃*; face: (0001)-2×2 with metal adatoms; cover: none)", "what_changes": "the crystal", "about": "These values are gathered from the members' own records, and the series may have further members that aren't given here. A pair of members is compared in the methods that have both. The methods disagree on it if two put it in opposite orders, each by more than any stated margin, and it's otherwise too close to tell if one is within that margin. Signs are counted likewise. A percentage is null where the mean size is within the margin. Agreement between methods doesn't show that they're right.", "quantities": [{"quantity": "the adsorption energy, in eV", "methods_and_checks": ["Plane-wave PAW DFT on slabs in the DFT code, with no zero-point terms. A learned potential proposed the structures, r²SCAN+rVV10 converged them, and any other method is a single point on those. This sort of step hasn't been checked against measurements. Where 17 of our saddles' energies from the gas were set against experiments, mostly for small molecules on silicon and metals, r²SCAN+rVV10 was off by 0.38 eV on average (70% of their mean size), and too low in 16. On the same structures the error was 0.30 eV (55%) in rev-vdW-DF2, 0.28 eV (51%) in RPBE. RPBE has no dispersion term, so can put a state that dispersion binds, as it does a large adsorbed molecule, far too high. The methods' agreement is therefore also counted without it."], "members": [{"member": "AlN", "note": "Its own record lists a doubt.", "r²SCAN+rVV10": -2.92, "HSE06-D3(BJ)": -3.02, "rev-vdW-DF2": -2.54, "RPBE": -2.08, "ωB97M-V": -2.63}, {"member": "GaN", "r²SCAN+rVV10": -2.83, "HSE06-D3(BJ)": -2.85, "rev-vdW-DF2": -2.39, "RPBE": -1.88}, {"member": "InN", "r²SCAN+rVV10": -2.61, "HSE06-D3(BJ)": -2.69, "rev-vdW-DF2": -2.18, "RPBE": -1.64}], "agreement": {"margin": 0.03, "all methods but RPBE": {"on_each_member's_sign": {"agree": 3, "disagree": 0}, "on_each_pair's_order": {"agree": 3, "disagree": 0}}, "all methods": {"on_each_member's_sign": {"agree": 3, "disagree": 0}, "on_each_pair's_order": {"agree": 3, "disagree": 0}}, "HSE06-D3(BJ) against r²SCAN+rVV10": {"on_each_member's_sign": {"agree": 3, "disagree": 0}, "on_each_pair's_order": {"agree": 3, "disagree": 0}, "mean_difference": -0.0667, "mean_absolute_difference_as_percent_of_the_mean_size": 2.4, "mean_absolute_difference_in_changes_between_members_as_percent_of_their_mean_size": 25.8}, "rev-vdW-DF2 against r²SCAN+rVV10": {"on_each_member's_sign": {"agree": 3, "disagree": 0}, "on_each_pair's_order": {"agree": 3, "disagree": 0}, "mean_difference": 0.417, "mean_absolute_difference_as_percent_of_the_mean_size": 15.0, "mean_absolute_difference_in_changes_between_members_as_percent_of_their_mean_size": 19.4}, "RPBE against r²SCAN+rVV10": {"on_each_member's_sign": {"agree": 3, "disagree": 0}, "on_each_pair's_order": {"agree": 3, "disagree": 0}, "mean_difference": 0.92, "mean_absolute_difference_as_percent_of_the_mean_size": 33.0, "mean_absolute_difference_in_changes_between_members_as_percent_of_their_mean_size": 41.9}}}]}